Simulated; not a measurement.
{"material": "amorphous Ti₀.₆Zr₀.₄O₂ on InGaAs₂", "family": "amorphous insulators on silicon, germanium and other cubic channels", "design": {"channel": "InGaAs2", "host": "Ti", "guest": "Zr", "share": 0.4, "nitrogen": 0}, "what": "one periodic stack of amorphous Ti₀.₆Zr₀.₄O₂ and InGaAs₂(001), with two interfaces", "formula": "Ga24In24Ti28Zr19As40O106", "method": "A stack is periodic, with two abrupt interfaces on InGaAs₂(001), and has no native oxide, interlayer, hydrogen or fixed charge. Both of the channel's faces end in Ga and In. The insulator has just enough extra anions to take the electrons of the faces' cut bonds. The channel is an unstrained, ordered cell of eight atoms, and not a random alloy. The insulator was melted and quenched between the faces by the learned potential PET-MAD, with every mass set to 25 u, under restraints that keep the channel whole, its back bonds free of anions, the anions apart and the film unpolarised. Then r²SCAN relaxed it for up to about eight steps at one k-point, with the channel's inner planes held, and lined up the two sides by the potentials at their atoms. The insulator's edges are medians over 6 cells of the glass alone, which PET-MAD quenched and r²SCAN relaxed. They are from PBE0 with 1/ε∞ of exact exchange, in one snapshot of PET-MAD's zero-point and 300 K vibrations. The channel's edges are HSE06's at r²SCAN's lattice, with the valence edge raised as spin–orbit coupling raises r²SCAN's. The code is our DFT code, but for the channel's lattice and spin–orbit shift and the glass's ε∞, which are VASP's.", "check_against_measurements": {"summary": "This method failed its check, against internal photoemission from one group on 12 channels and photoemission from seven groups on silicon. Between channels, a change in the insulator's conduction edge over the channel's valence edge was 0.68 eV off (root mean square), where 0.5 was allowed and predicting no change gives 0.70. A change of insulator was 0.69 eV off for electrons, against 0.64, and 0.87 for holes, against 0.92. Without silica, both were about twice as far off as predicting no change. Against internal photoemission, the conduction edges of insulators other than silica lay 0.5 eV too low on silicon, on average, and 0.5 eV too high on germanium. Barriers for holes were 0.7 eV too high on average, and Al₂O₃'s and HfO₂'s on silicon 0.9 to 2.3 eV too high. Nine of the alloy channels weren't compared, SiGe among them. The channel's gap, which the barrier for electrons subtracts, is unchecked, as are the density, the permittivity and the bonds.", "properties": {}}, "caveats": ["The potential feels no long-range field, and it sets where the ions near the interface end up, and so the interface's dipole. Melting eight pairs again in r²SCAN moved their mean barriers by up to 0.7 eV, and the standard errors leave that out.", "A stack has a gap if r²SCAN gives it over 0.3 eV at its one k-point. The others are averaged in, and the mean is unsound if they are the majority.", "By our own rule, a cell is partly crystallised if its cations' strongest Bragg peak is over half a perfect crystal's. Glassy ones have 0.15 to 0.4 of it, and some lie between.", "The hybrid's gaps of these glasses can miss those of real films by about 2 eV either way. Silica's is 9.9 eV against a measured 8.9 (Afanas'ev and Stesmans, 2000)."], "this_stack": {"electron_barrier_ev": 1.808, "hole_barrier_ev": 2.638, "r2scan_gap_at_one_k_point_ev": 1.392}, "mean_of_all_stacks": {"electron_barrier_ev": 1.764, "hole_barrier_ev": 2.683, "percent_with_a_gap": 100.0}, "partly_crystallised": false, "strongest_bragg_peak_of_the_cations": 0.186, "mean_atom_of_the_channel_faces": {"bonds_to_insulator_anions": 2.125, "bonds_to_insulator_cations": 0.188, "bonds_along_the_face": 0.0, "share_with_under_four_bonds": 0.062}, "largest_force_left_ev_angstrom": 0.334, "quench_ps": 13.8, "structure_from_learned_potential": {"lattice_angstrom": [[11.782, 0.0, 0.0], [0.0, 11.782, 0.0], [0.0, 0.0, 32.748]], "sites_fractional": [["Ga", 0.9767, 0.985, 0.4431], ["In", 0.2725, 0.2597, 0.4546], ["Ga", 0.0394, 0.544, 0.4443], ["In", 0.2681, 0.7214, 0.4695], ["Ga", 0.4829, 0.0104, 0.4376], ["In", 0.7245, 0.2055, 0.4457], ["Ga", 0.4948, 0.4861, 0.4397], ["In", 0.7591, 0.7868, 0.4482], ["As", 0.1201, 0.3781, 0.409], ["As", 0.3685, 0.1376, 0.398], ["As", 0.1227, 0.8611, 0.4126], ["As", 0.3819, 0.6328, 0.4057], ["As", 0.6257, 0.3671, 0.4027], ["As", 0.8849, 0.1263, 0.3992], ["As", 0.6096, 0.8796, 0.4009], ["As", 0.8844, 0.6382, 0.4075], ["Ga", 0.0037, 0.2582, 0.3597], ["In", 0.2381, 0.9906, 0.3609], ["Ga", 0.0058, 0.7552, 0.3611], ["In", 0.25, 0.5015, 0.3605], ["Ga", 0.5006, 0.252, 0.3577], ["In", 0.7484, 0.9994, 0.3569], ["Ga", 0.4982, 0.7496, 0.3588], ["In", 0.7569, 0.5046, 0.3605], ["As", 0.1151, 0.125, 0.3148], ["As", 0.385, 0.375, 0.3148], ["As", 0.1151, 0.625, 0.3148], ["As", 0.385, 0.875, 0.3148], ["As", 0.6151, 0.125, 0.3148], ["As", 0.885, 0.375, 0.3148], ["As", 0.6151, 0.625, 0.3148], ["As", 0.885, 0.875, 0.3148], ["Ga", 0.0, 0.0, 0.2698], ["In", 0.25, 0.25, 0.2698], ["Ga", 0.0, 0.5, 0.2698], ["In", 0.25, 0.75, 0.2698], ["Ga", 0.5, 0.0, 0.2698], ["In", 0.75, 0.25, 0.2698], ["Ga", 0.5, 0.5, 0.2698], ["In", 0.75, 0.75, 0.2698], ["As", 0.1151, 0.375, 0.2249], ["As", 0.385, 0.125, 0.2249], ["As", 0.1151, 0.875, 0.2249], ["As", 0.385, 0.625, 0.2249], ["As", 0.6151, 0.375, 0.2249], ["As", 0.885, 0.125, 0.2249], ["As", 0.6151, 0.875, 0.2249], ["As", 0.885, 0.625, 0.2249], ["Ga", 0.0, 0.25, 0.1799], ["In", 0.25, 0.0, 0.1799], ["Ga", 0.0, 0.75, 0.1799], ["In", 0.25, 0.5, 0.1799], ["Ga", 0.5, 0.25, 0.1799], ["In", 0.75, 0.0, 0.1799], ["Ga", 0.5, 0.75, 0.1799], ["In", 0.75, 0.5, 0.1799], ["As", 0.1151, 0.125, 0.1349], ["As", 0.385, 0.375, 0.1349], ["As", 0.1151, 0.625, 0.1349], ["As", 0.385, 0.875, 0.1349], ["As", 0.6151, 0.125, 0.1349], ["As", 0.885, 0.375, 0.1349], ["As", 0.6151, 0.625, 0.1349], ["As", 0.885, 0.875, 0.1349], ["Ga", 0.9907, 0.007, 0.0904], ["In", 0.2527, 0.2483, 0.0905], ["Ga", 0.0084, 0.496, 0.089], ["In", 0.2561, 0.7426, 0.089], ["Ga", 0.5007, 0.9981, 0.0911], ["In", 0.7499, 0.2507, 0.0886], ["Ga", 0.5009, 0.5064, 0.0876], ["In", 0.7479, 0.7528, 0.0875], ["As", 0.1309, 0.375, 0.0435], ["As", 0.3967, 0.1305, 0.0476], ["As", 0.118, 0.8873, 0.0494], ["As", 0.3785, 0.6136, 0.0396], ["As", 0.6212, 0.3815, 0.042], ["As", 0.8776, 0.1231, 0.0411], ["As", 0.6105, 0.8831, 0.0428], ["As", 0.892, 0.6243, 0.0428], ["Ga", 0.0073, 0.2505, 0.0023], ["In", 0.2645, 0.0021, 0.0068], ["Ga", 0.0329, 0.743, 0.0084], ["In", 0.2832, 0.4459, 0.9862], ["Ga", 0.5062, 0.2517, 0.9962], ["In", 0.7054, 0.039, 0.9949], ["Ga", 0.4718, 0.7732, 0.0017], ["In", 0.7896, 0.4658, 0.9986], ["O", 0.6086, 0.9518, 0.6257], ["O", 0.1023, 0.7117, 0.9622], ["O", 0.773, 0.7848, 0.8923], ["O", 0.2311, 0.0181, 0.9453], ["O", 0.4992, 0.5347, 0.5613], ["Zr", 0.1883, 0.6331, 0.9182], ["Zr", 0.5248, 0.7459, 0.807], ["O", 0.1825, 0.0922, 0.7293], ["O", 0.9662, 0.3479, 0.8861], ["Ti", 0.6624, 0.0455, 0.6645], ["O", 0.4228, 0.949, 0.5653], ["O", 0.1875, 0.5931, 0.7813], ["O", 0.89, 0.1007, 0.8972], ["Zr", 0.9061, 0.7097, 0.8641], ["O", 0.827, 0.5081, 0.7363], ["O", 0.9278, 0.3247, 0.6085], ["Ti", 0.108, 0.5777, 0.8338], ["O", 0.3323, 0.7772, 0.8113], ["Zr", 0.78, 0.5343, 0.7973], ["O", 0.135, 0.3088, 0.6728], ["O", 0.3078, 0.6276, 0.5858], ["O", 0.8901, 0.1456, 0.8167], ["O", 0.1026, 0.7432, 0.8554], ["O", 0.812, 0.4984, 0.9354], ["O", 0.9319, 0.3705, 0.9763], ["O", 0.0106, 0.5834, 0.8917], ["O", 0.5548, 0.2828, 0.7393], ["Zr", 0.9073, 0.9816, 0.7984], ["Zr", 0.3737, 0.78, 0.5886], ["Zr", 0.0832, 0.0706, 0.9142], ["Zr", 0.0739, 0.7672, 0.6213], ["O", 0.0231, 0.0965, 0.6656], ["Ti", 0.2121, 0.4168, 0.7746], ["O", 0.5226, 0.312, 0.5387], ["O", 0.1036, 0.1618, 0.8612], ["Ti", 0.2828, 0.8332, 0.6794], ["Ti", 0.3289, 0.9027, 0.9229], ["O", 0.7111, 0.3196, 0.8787], ["O", 0.348, 0.3809, 0.7946], ["O", 0.9287, 0.0727, 0.5628], ["O", 0.4029, 0.3749, 0.4678], ["O", 0.5574, 0.9041, 0.8338], ["O", 0.0615, 0.6363, 0.6609], ["O", 0.4164, 0.7668, 0.6494], ["O", 0.8476, 0.9262, 0.4704], ["Ti", 0.2955, 0.6948, 0.7623], ["O", 0.8124, 0.078, 0.6455], ["O", 0.2304, 0.5637, 0.8625], ["O", 0.0806, 0.6894, 0.5691], ["Zr", 0.4705, 0.6251, 0.6864], ["O", 0.6087, 0.2031, 0.6502], ["O", 0.7202, 0.5988, 0.5662], ["O", 0.776, 0.5657, 0.8593], ["O", 0.6893, 0.6929, 0.7875], ["O", 0.9389, 0.863, 0.628], ["O", 0.7146, 0.952, 0.542], ["O", 0.7684, 0.1646, 0.505], ["O", 0.3923, 0.3224, 0.971], ["O", 0.4681, 0.9469, 0.9118], ["Ti", 0.7069, 0.4674, 0.8953], ["O", 0.0636, 0.4336, 0.5367], ["O", 0.3175, 0.4197, 0.5617], ["O", 0.3183, 0.7531, 0.9051], ["O", 0.5381, 0.7348, 0.9502], ["Ti", 0.3299, 0.9607, 0.5195], ["Ti", 0.0621, 0.3604, 0.5842], ["O", 0.4386, 0.0528, 0.7744], ["O", 0.3853, 0.2116, 0.6943], ["Ti", 0.5826, 0.0039, 0.7911], ["O", 0.9873, 0.0712, 0.4898], ["Ti", 0.4127, 0.073, 0.7204], ["Zr", 0.9409, 0.1593, 0.6158], ["O", 0.5464, 0.5647, 0.6335], ["O", 0.4632, 0.3449, 0.6242], ["Zr", 0.4953, 0.4231, 0.7661], ["Ti", 0.6905, 0.5278, 0.6136], ["Ti", 0.9421, 0.3816, 0.7447], ["O", 0.7448, 0.936, 0.6952], ["O", 0.0299, 0.4894, 0.7152], ["O", 0.4416, 0.6244, 0.7641], ["O", 0.3017, 0.6808, 0.705], ["O", 0.185, 0.0029, 0.531], ["Ti", 0.0912, 0.1218, 0.5297], ["Ti", 0.5877, 0.9391, 0.5722], ["Zr", 0.9146, 0.9466, 0.6795], ["Ti", 0.8512, 0.9487, 0.9058], ["O", 0.1018, 0.9245, 0.7974], ["O", 0.3835, 0.1212, 0.5101], ["Ti", 0.1983, 0.8522, 0.8349], ["Zr", 0.0145, 0.2754, 0.8336], ["O", 0.5439, 0.5406, 0.4895], ["Zr", 0.1682, 0.4841, 0.6731], ["Ti", 0.1324, 0.9496, 0.7391], ["O", 0.1093, 0.8763, 0.687], ["Ti", 0.4186, 0.4572, 0.5194], ["O", 0.6797, 0.723, 0.4965], ["O", 0.2571, 0.4434, 0.7245], ["O", 0.3836, 0.9241, 0.4679], ["O", 0.9267, 0.2613, 0.7128], ["O", 0.1617, 0.2221, 0.4994], ["Zr", 0.6144, 0.868, 0.8962], ["O", 0.5613, 0.0565, 0.7078], ["Ti", 0.5761, 0.2726, 0.5971], ["O", 0.2974, 0.8009, 0.5266], ["Zr", 0.7051, 0.8012, 0.7355], ["O", 0.133, 0.4702, 0.943], ["Zr", 0.9068, 0.6068, 0.6928], ["O", 0.7066, 0.0063, 0.8761], ["O", 0.9699, 0.984, 0.7392], ["O", 0.1131, 0.6234, 0.4826], ["O", 0.4989, 0.4562, 0.7042], ["Ti", 0.3992, 0.4912, 0.6048], ["O", 0.5329, 0.7153, 0.869], ["O", 0.6177, 0.6956, 0.7011], ["O", 0.0674, 0.1744, 0.9596], ["O", 0.7528, 0.9421, 0.7789], ["O", 0.3419, 0.5677, 0.9411], ["O", 0.8824, 0.3805, 0.7976], ["O", 0.5769, 0.1147, 0.466], ["O", 0.992, 0.926, 0.9265], ["O", 0.0955, 0.2045, 0.5813], ["Zr", 0.7514, 0.1623, 0.8589], ["Ti", 0.0805, 0.2046, 0.7058], ["Zr", 0.1763, 0.5634, 0.5469], ["O", 0.6237, 0.4671, 0.7997], ["O", 0.3521, 0.9649, 0.686], ["O", 0.6135, 0.1682, 0.9712], ["O", 0.3131, 0.5669, 0.5045], ["O", 0.5453, 0.7752, 0.5647], ["O", 0.9133, 0.8848, 0.8481], ["Ti", 0.4679, 0.6384, 0.9157], ["O", 0.0897, 0.3001, 0.7613], ["O", 0.2306, 0.8388, 0.6219], ["O", 0.8074, 0.5638, 0.6471], ["Ti", 0.5231, 0.1694, 0.5183], ["O", 0.2231, 0.9469, 0.875], ["O", 0.3558, 0.8628, 0.9805], ["Ti", 0.9835, 0.4446, 0.927], ["O", 0.5673, 0.5184, 0.9102], ["O", 0.1019, 0.4246, 0.822], ["Ti", 0.8351, 0.0354, 0.5187], ["O", 0.3319, 0.521, 0.6537], ["O", 0.8725, 0.7628, 0.712], ["O", 0.7386, 0.9317, 0.9464], ["O", 0.2534, 0.8462, 0.743], ["Ti", 0.5092, 0.2943, 0.6868], ["O", 0.5509, 0.8545, 0.7592], ["O", 0.5751, 0.1175, 0.5679], ["O", 0.6861, 0.3759, 0.5999], ["O", 0.1406, 0.4707, 0.6101], ["O", 0.6424, 0.1315, 0.8127], ["Ti", 0.6059, 0.6471, 0.5334], ["O", 0.9365, 0.6322, 0.8112]]}, "structure_after_r2scan": {"lattice_angstrom": [[11.782, 0.0, 0.0], [0.0, 11.782, 0.0], [0.0, 0.0, 32.748]], "sites_fractional": [["Ga", 0.9823, 0.9789, 0.4498], ["In", 0.27, 0.2753, 0.4493], ["Ga", 0.0365, 0.5537, 0.4413], ["In", 0.2693, 0.7435, 0.4605], ["Ga", 0.4759, 0.0074, 0.4517], ["In", 0.7327, 0.2062, 0.4468], ["Ga", 0.5013, 0.4806, 0.4424], ["In", 0.7604, 0.7801, 0.454], ["As", 0.1139, 0.3844, 0.4081], ["As", 0.3765, 0.1323, 0.4033], ["As", 0.1216, 0.8649, 0.4109], ["As", 0.39, 0.627, 0.4068], ["As", 0.6301, 0.3654, 0.404], ["As", 0.8936, 0.1209, 0.4036], ["As", 0.6058, 0.8783, 0.4088], ["As", 0.8807, 0.6427, 0.4058], ["Ga", 0.0019, 0.2545, 0.3594], ["In", 0.2435, 0.9963, 0.3616], ["Ga", 0.0049, 0.7568, 0.3601], ["In", 0.2527, 0.5036, 0.3602], ["Ga", 0.5, 0.2492, 0.3592], ["In", 0.7459, 0.9957, 0.3608], ["Ga", 0.5023, 0.752, 0.3605], ["In", 0.7555, 0.5042, 0.3602], ["As", 0.1151, 0.125, 0.3148], ["As", 0.385, 0.375, 0.3148], ["As", 0.1151, 0.625, 0.3148], ["As", 0.385, 0.875, 0.3148], ["As", 0.6151, 0.125, 0.3148], ["As", 0.885, 0.375, 0.3148], ["As", 0.6151, 0.625, 0.3148], ["As", 0.885, 0.875, 0.3148], ["Ga", 0.0, 0.0, 0.2698], ["In", 0.25, 0.25, 0.2698], ["Ga", 0.0, 0.5, 0.2698], ["In", 0.25, 0.75, 0.2698], ["Ga", 0.5, 0.0, 0.2698], ["In", 0.75, 0.25, 0.2698], ["Ga", 0.5, 0.5, 0.2698], ["In", 0.75, 0.75, 0.2698], ["As", 0.1151, 0.375, 0.2249], ["As", 0.385, 0.125, 0.2249], ["As", 0.1151, 0.875, 0.2249], ["As", 0.385, 0.625, 0.2249], ["As", 0.6151, 0.375, 0.2249], ["As", 0.885, 0.125, 0.2249], ["As", 0.6151, 0.875, 0.2249], ["As", 0.885, 0.625, 0.2249], ["Ga", 0.0, 0.25, 0.1799], ["In", 0.25, 0.0, 0.1799], ["Ga", 0.0, 0.75, 0.1799], ["In", 0.25, 0.5, 0.1799], ["Ga", 0.5, 0.25, 0.1799], ["In", 0.75, 0.0, 0.1799], ["Ga", 0.5, 0.75, 0.1799], ["In", 0.75, 0.5, 0.1799], ["As", 0.1151, 0.125, 0.1349], ["As", 0.385, 0.375, 0.1349], ["As", 0.1151, 0.625, 0.1349], ["As", 0.385, 0.875, 0.1349], ["As", 0.6151, 0.125, 0.1349], ["As", 0.885, 0.375, 0.1349], ["As", 0.6151, 0.625, 0.1349], ["As", 0.885, 0.875, 0.1349], ["Ga", 0.9951, 0.0024, 0.0898], ["In", 0.255, 0.245, 0.0905], ["Ga", 0.0068, 0.5014, 0.0862], ["In", 0.2541, 0.7412, 0.0876], ["Ga", 0.501, 0.9949, 0.0916], ["In", 0.7519, 0.2485, 0.0888], ["Ga", 0.5026, 0.5022, 0.0879], ["In", 0.7551, 0.7446, 0.0861], ["As", 0.1284, 0.3686, 0.0443], ["As", 0.3969, 0.1234, 0.0475], ["As", 0.1163, 0.8807, 0.0473], ["As", 0.3746, 0.6029, 0.0403], ["As", 0.6215, 0.3772, 0.0428], ["As", 0.8743, 0.1128, 0.0423], ["As", 0.6024, 0.8666, 0.0454], ["As", 0.9011, 0.6331, 0.037], ["Ga", 0.0072, 0.2375, 0.0045], ["In", 0.2729, 0.9851, 0.0065], ["Ga", 0.0274, 0.7732, 0.9919], ["In", 0.2811, 0.4375, 0.9877], ["Ga", 0.5086, 0.2429, 0.9978], ["In", 0.6962, 0.0222, 0.0001], ["Ga", 0.4704, 0.7523, 0.0006], ["In", 0.7921, 0.4636, 0.0015], ["O", 0.6311, 0.8936, 0.6318], ["O", 0.1347, 0.6948, 0.9651], ["O", 0.7837, 0.7536, 0.8967], ["O", 0.2277, 0.9941, 0.9457], ["O", 0.4652, 0.5545, 0.5671], ["Zr", 0.1813, 0.6119, 0.9159], ["Zr", 0.584, 0.677, 0.8105], ["O", 0.1945, 0.0432, 0.7176], ["O", 0.9724, 0.3439, 0.8847], ["Ti", 0.6795, 0.9893, 0.6727], ["O", 0.4297, 0.8852, 0.5755], ["O", 0.2166, 0.5522, 0.7761], ["O", 0.9058, 0.0382, 0.902], ["Zr", 0.9082, 0.6683, 0.8627], ["O", 0.8527, 0.4616, 0.7338], ["O", 0.9266, 0.3502, 0.6087], ["Ti", 0.1259, 0.5361, 0.8237], ["O", 0.3133, 0.7537, 0.8091], ["Zr", 0.8109, 0.4761, 0.7962], ["O", 0.1672, 0.2654, 0.6636], ["O", 0.2358, 0.6302, 0.5885], ["O", 0.9135, 0.1023, 0.8229], ["O", 0.1039, 0.6907, 0.8535], ["O", 0.8029, 0.4658, 0.9372], ["O", 0.933, 0.3598, 0.9798], ["O", 0.9898, 0.5827, 0.9082], ["O", 0.5809, 0.2542, 0.7461], ["Zr", 0.9348, 0.9433, 0.7979], ["Zr", 0.3842, 0.7115, 0.5859], ["Zr", 0.0816, 0.0509, 0.9167], ["Zr", 0.1037, 0.7405, 0.6232], ["O", 0.0274, 0.0724, 0.6527], ["Ti", 0.2241, 0.3723, 0.7623], ["O", 0.5921, 0.2425, 0.5509], ["O", 0.1109, 0.1505, 0.8691], ["Ti", 0.3591, 0.78, 0.68], ["Ti", 0.3202, 0.8758, 0.9207], ["O", 0.7339, 0.2711, 0.8785], ["O", 0.3541, 0.3374, 0.7864], ["O", 0.877, 0.0624, 0.576], ["O", 0.4025, 0.3784, 0.4696], ["O", 0.6015, 0.8426, 0.8356], ["O", 0.0836, 0.5942, 0.6558], ["O", 0.4666, 0.7025, 0.6418], ["O", 0.8604, 0.9111, 0.4774], ["Ti", 0.3269, 0.6623, 0.7646], ["O", 0.8116, 0.0527, 0.6539], ["O", 0.207, 0.5028, 0.8657], ["O", 0.0526, 0.7258, 0.5654], ["Zr", 0.5356, 0.5744, 0.6783], ["O", 0.6043, 0.1351, 0.6644], ["O", 0.7257, 0.5026, 0.5627], ["O", 0.7852, 0.522, 0.859], ["O", 0.7507, 0.6514, 0.7929], ["O", 0.9438, 0.7998, 0.6332], ["O", 0.692, 0.953, 0.5356], ["O", 0.7707, 0.1465, 0.5084], ["O", 0.3951, 0.3169, 0.9739], ["O", 0.4608, 0.9122, 0.9057], ["Ti", 0.7168, 0.4219, 0.8948], ["O", 0.03, 0.4638, 0.5322], ["O", 0.3822, 0.3569, 0.5614], ["O", 0.301, 0.7346, 0.8996], ["O", 0.5412, 0.7031, 0.9506], ["Ti", 0.3473, 0.9241, 0.5266], ["Ti", 0.0454, 0.3595, 0.5728], ["O", 0.459, 0.9844, 0.7809], ["O", 0.4072, 0.1628, 0.7089], ["Ti", 0.6154, 0.9459, 0.791], ["O", 0.0013, 0.0536, 0.5012], ["Ti", 0.4576, 0.0211, 0.7287], ["Zr", 0.9086, 0.1732, 0.622], ["O", 0.5977, 0.4748, 0.6292], ["O", 0.4859, 0.2844, 0.632], ["Zr", 0.5091, 0.396, 0.7694], ["Ti", 0.7516, 0.435, 0.6109], ["Ti", 0.961, 0.3327, 0.7351], ["O", 0.7752, 0.8784, 0.6951], ["O", 0.0489, 0.4419, 0.7069], ["O", 0.4575, 0.579, 0.7834], ["O", 0.4027, 0.6475, 0.7115], ["O", 0.2209, 0.0005, 0.541], ["Ti", 0.1206, 0.1155, 0.5307], ["Ti", 0.5911, 0.894, 0.5793], ["Zr", 0.9359, 0.9222, 0.6734], ["Ti", 0.8407, 0.8953, 0.9196], ["O", 0.1137, 0.8829, 0.7923], ["O", 0.4657, 0.0279, 0.5132], ["Ti", 0.1893, 0.8156, 0.8367], ["Zr", 0.0197, 0.2552, 0.8371], ["O", 0.5404, 0.531, 0.4954], ["Zr", 0.1866, 0.4419, 0.6615], ["Ti", 0.142, 0.9049, 0.7309], ["O", 0.1005, 0.8519, 0.681], ["Ti", 0.4025, 0.4602, 0.5208], ["O", 0.7233, 0.675, 0.5015], ["O", 0.2735, 0.4187, 0.7143], ["O", 0.358, 0.9029, 0.4678], ["O", 0.9402, 0.2332, 0.6944], ["O", 0.1875, 0.2163, 0.5004], ["Zr", 0.6068, 0.8278, 0.8995], ["O", 0.6119, 0.0017, 0.7278], ["Ti", 0.5966, 0.2003, 0.6072], ["O", 0.3062, 0.767, 0.5262], ["Zr", 0.7492, 0.7537, 0.7385], ["O", 0.1316, 0.451, 0.9456], ["Zr", 0.93, 0.5663, 0.6894], ["O", 0.7065, 0.97, 0.8881], ["O", 0.984, 0.9559, 0.7356], ["O", 0.1117, 0.6484, 0.4756], ["O", 0.5116, 0.4202, 0.7075], ["Ti", 0.4471, 0.4252, 0.6056], ["O", 0.5346, 0.6704, 0.872], ["O", 0.6689, 0.6352, 0.7038], ["O", 0.0633, 0.1544, 0.9621], ["O", 0.7813, 0.8958, 0.7785], ["O", 0.3424, 0.5486, 0.938], ["O", 0.9003, 0.3221, 0.7906], ["O", 0.5938, 0.114, 0.466], ["O", 0.9722, 0.8679, 0.9496], ["O", 0.0541, 0.199, 0.5729], ["Zr", 0.7688, 0.1097, 0.8631], ["Ti", 0.1038, 0.1622, 0.6941], ["Zr", 0.133, 0.6005, 0.5383], ["O", 0.6414, 0.4469, 0.8017], ["O", 0.4262, 0.9116, 0.6904], ["O", 0.6141, 0.1537, 0.9741], ["O", 0.2797, 0.5367, 0.5111], ["O", 0.5814, 0.7384, 0.5633], ["O", 0.9307, 0.834, 0.8437], ["Ti", 0.482, 0.5903, 0.9176], ["O", 0.1072, 0.2539, 0.7457], ["O", 0.273, 0.7956, 0.6335], ["O", 0.8226, 0.5281, 0.6445], ["Ti", 0.604, 0.1056, 0.5256], ["O", 0.1951, 0.9189, 0.8764], ["O", 0.3601, 0.8452, 0.978], ["Ti", 0.9837, 0.4323, 0.9307], ["O", 0.5755, 0.4688, 0.9115], ["O", 0.1155, 0.3792, 0.8087], ["Ti", 0.8392, 0.0191, 0.5254], ["O", 0.3547, 0.483, 0.6421], ["O", 0.909, 0.7012, 0.7226], ["O", 0.7267, 0.8911, 0.9566], ["O", 0.2613, 0.7871, 0.7304], ["Ti", 0.5235, 0.2492, 0.695], ["O", 0.5867, 0.7835, 0.7629], ["O", 0.5738, 0.0589, 0.5841], ["O", 0.7369, 0.2688, 0.6174], ["O", 0.1571, 0.4186, 0.6001], ["O", 0.6691, 0.0706, 0.8158], ["Ti", 0.6331, 0.6075, 0.5357], ["O", 0.9626, 0.5585, 0.8156]]}, "definitions": "The barrier for holes is the channel's valence edge less the insulator's, and that for electrons is the insulator's conduction edge less the channel's. By our own rule, the glass's valence edge passes over one filled level for every 20 anions, which in oxides usually puts it 0.2 to 0.7 eV under the highest, and with nitrogen can put it further. Its conduction edge passes over up to as many empty levels that are spread over fewer than ten atoms.", "run_times": ["r²SCAN and HSE06 on the channel's crystal in our DFT code (8 atoms): 279 s on 16 vCPUs (AMD EPYC).", "melt, quench and vibrations of the glass with PET-MAD, 6 runs (105 atoms): 2,243 to 2,755 s each on 4 vCPUs (AMD EPYC).", "r²SCAN relaxation of the glass in our DFT code, 6 runs (105 atoms): 144 to 437 s each on 16 vCPUs (AMD EPYC, Intel Xeon).", "levels of the glass in our DFT code, once with HSE06 and twice with dielectric-dependent PBE0, 6 runs (105 atoms): 324 to 544 s each on 16 vCPUs (AMD EPYC, Intel Xeon).", "melt and quench of the insulator on the channel with PET-MAD, 10 runs (241 atoms): 635 to 1,289 s each on 16 vCPUs (AMD EPYC, Intel Xeon).", "r²SCAN relaxation of the stack in our DFT code, 10 runs (241 atoms): 327 to 1,327 s each on 16 vCPUs (AMD EPYC, Intel Xeon)."]}